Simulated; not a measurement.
{"formula": "Ta2Nb3Ru", "space_group": "Cmmm", "property": "orbital make-up of the electronic states", "method": {"name": "r²SCAN, with Löwdin's projections of the states", "program": "our DFT code", "known_error": "In our tests on 61 crystals, our DFT code and VASP agreed within 0.05 eV on a centre and 1 point on a share nine times in ten, but another choice of orbitals often changes a share by 10 to 60% of itself, and typically moves a centre by 0.1 eV, or by 0.3 for an early metal's d and 0.7 for a metal's p."}, "notes": ["Our DFT code projects the states on free atoms' orbitals, made orthogonal by Löwdin's method, and our own script averages over energy, so counts and shares are approximate.", "A shell's centre is the mean energy of the middle 80% of its filled states, over all its element's atoms, and its marks are the means around their 10% and 90% points. Its count includes its share of the bonds, so a formally empty shell has one too.", "Energies are from the Fermi level, and states are counted down to −12 eV, or −17 for Ta 5d and Nb 4d. A shell may have gaps between its marks, so its centre is a mean and needn't be a level. Weight in a distant band can pull a mark far out, and the centre too.", "Densities of states are of both spins, and are converged to about 5%, except beside narrow peaks and in dips. Those at the Fermi level are averaged over about 0.1 eV, so beside a steep edge they take in its tail.", "The rest of the states lies in shells that aren't named, such as most elements' outer s, or in no orbital, as between the atoms. Most metals' empty p shells aren't projected on, so their neighbours' counts and shares take in part of that weight.", "These states are calculated without spin–orbit coupling, which would split Ta 5d."], "values": {"filled_shells": {"Ta 5d": {"electrons_per_atom": 4.0, "centre_eV": -1.8, "lower_mark_eV": -3.8, "upper_mark_eV": -0.4}, "Nb 4d": {"electrons_per_atom": 4.2, "centre_eV": -2.11, "lower_mark_eV": -4.1, "upper_mark_eV": -0.5}, "Ru 4d": {"electrons_per_atom": 7.2, "centre_eV": -2.81, "lower_mark_eV": -4.1, "upper_mark_eV": -1.1}}, "states_at_the_fermi_level_per_eV_per_atom": 0.64, "mean_states_per_eV_per_atom_in_ranges_from_the_fermi_level": {"−1.5 to 0 eV": 1.19, "−0.3 to 0 eV": 0.86, "0 to 0.3 eV": 0.52, "0 to 1.5 eV": 0.72}, "shares_at_the_fermi_level_percent": {"Nb 4d": 42, "Ta 5d": 31, "Ru 4d": 9, "the rest": 17}, "states_at_the_fermi_level_per_eV_per_atom_of_its_element": {"Ta 5d": 0.6, "Nb 4d": 0.54, "Ru 4d": 0.35}}, "structure": {"cell": {"a": 4.581, "b": 13.71, "c": 6.559}, "sites": [["Ta", "2a", 0, 0, 0], ["Ta", "2d", 0, 0, 0.5], ["Ta", "4i", 0, 0.3322, 0], ["Nb", "4l", 0, 0.5, 0.255], ["Nb", "8n", 0, 0.1687, 0.257], ["Ru", "4j", 0, 0.3324, 0.5]], "relaxed_in": "r²SCAN", "starting_structure": "a calculated one from the Alexandria database"}, "ground_state": {"method": "r²SCAN", "program": "our DFT code", "energy_above_hull_meV_per_atom": 43, "magnetic_order": "none"}, "notes_on_the_results": {"notes": ["Within 1.5 eV of the Fermi level the density of states, per eV and atom and averaged over about 0.1 eV, is highest (1.39) at −0.60 eV. Within 1.5 eV of the Fermi level it is lowest (0.48) at +0.30 eV."]}, "run_times": {"this_property": ["Our DFT code, r²SCAN single point with density of states (12 atoms, 384 k-points, 2,250-point k-mesh for the density of states): 44 s on 16 vCPUs (AMD EPYC)."]}}